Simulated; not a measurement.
{"formula": "AgAuH2F8", "space_group": "C2/m", "property": "relaxed structure and formation energy", "method": {"name": "r²SCAN+rVV10", "program": "our DFT code", "known_error": "On molecular and organic crystals with hydrogen in our tests, none with a Hubbard U, it put 14 formation energies 0.1 eV per atom below their measured enthalpies, and made volumes 5% too small, on average. Its competing phases and elements may have used any of our builds. Put on one zero, their energies agreed within 0.13 meV per atom in nine of ten, but about one magnetic run in fifty ended in another state."}, "notes": ["A learned potential took the relaxation's first steps, and DFT finished it. No distortion of lower symmetry was looked for, except any that an order of spins or orbitals brings, so the crystal may be unstable against one.", "The values with spin–orbit coupling rest on a further run, with no atom moved. All the others leave it out. In our tests on six compounds, our DFT code and VASP differed by 0.01 eV per atom on average in the coupling's effect on the formation energy.", "The hull is built from a list of measured and predicted phases of these elements, in the same method. Most of those were relaxed by a learned potential and then loosely by DFT, which in a few left the potential's cell as it was.", "In our tests the cohesive energies of 22 transition metals missed by 0.4 eV per atom on average, and a compound carries its elements' errors in proportion.", "A label such as F1 counts that element's sites, in the structure's order.", "Through its 6 F, Ag shares edges with 2 Au. Through its 6 F, Au shares edges with 2 Ag.", "The formation energy is relative to fcc Ag, fcc Au, H₂ molecules and F₂ molecules.", "Our list of phases has no other structure of this formula, so none was compared.", "r²SCAN+rVV10 puts Cu's and Ag's filled d levels too high, so such a compound's gap is typically 1 to 2 eV too narrow, and can close."], "structure": {"cell": {"a": 7.904, "b": 5.395, "c": 6.971, "beta": 97.18}, "sites": [["Ag", "2a", 0, 0, 0], ["Au", "2c", 0, 0, 0.5], ["H", "4i", 0.3142, 0, 0.7937], ["F", "4i", 0.2437, 0, 0.5417], ["F", "4i", 0.3107, 0, 0.9289], ["F", "8j", -0.0054, 0.2328, 0.2891]], "relaxed_in": "r²SCAN+rVV10", "before_relaxation": {"source": "a calculated one from the Alexandria database", "space_group": "C2/m", "cell": {"a": 8.286, "b": 5.775, "c": 7.079, "beta": 95.86}, "sites": [["Ag", "2a", 0, 0, 0], ["Au", "2c", 0, 0, 0.5], ["H", "4i", 0.2904, 0, 0.7876], ["F", "4i", 0.2363, 0, 0.557], ["F", "4i", 0.2947, 0, 0.9247], ["F", "8j", 0.0097, 0.2202, 0.2861]]}}, "values": {"formation_energy_eV_per_atom": -1.311, "energy_above_hull_meV_per_atom": 53, "cohesive_energy_eV_per_atom": 2.87, "band_gap_eV": 0.89, "gap_is_direct": false, "least_direct_gap_eV": 0.96, "density_g_per_cm3": 5.17, "volume_Å3_per_atom": 12.29, "magnetic_order": "none", "formation_energy_with_spin_orbit_eV_per_atom": -1.332, "band_gap_with_spin_orbit_eV": 0.89, "least_direct_gap_with_spin_orbit_eV": 0.91, "dimensions_of_bonding": 1, "is_polar": false, "nearest_neighbours_Å": {"H–F": 0.95, "Au–F": 1.91, "Ag–F": 2.38}, "neighbours": {"Ag": "6 F (4 at 2.38 and 2 at 2.57 Å)", "Au": "6 F (2 at 1.91 and 4 at 1.93 Å) [AuF₆ octahedron, angles 81 to 99°]", "H": "1 F at 0.95 Å, facing 1 F at 1.78 Å (F–H···F 160°)", "F1": "1 H at 1.78 Å (bonded to another atom) and 1 Au at 1.91 Å", "F2": "1 H at 0.95 Å and 1 Ag at 2.57 Å", "F3": "1 Au at 1.93 Å and 1 Ag at 2.38 Å (Au–F–Ag 107°)"}, "shortest_distances_of_other_pairs_Å": {"Ag–Au": 3.49}, "lowest_mixture_of_other_formulas": [{"formula": "HF", "space_group": "Cmc2_1", "share_of_atoms": 0.333, "formation_energy_eV_per_atom": -1.678, "structure_is_from": "our own calculations"}, {"formula": "AgAu2F8", "space_group": "P2_1/c", "share_of_atoms": 0.262, "formation_energy_eV_per_atom": -1.253, "structure_is_from": "the Materials Project"}, {"formula": "AgAuF7", "space_group": "Pnma", "share_of_atoms": 0.214, "formation_energy_eV_per_atom": -1.154, "structure_is_from": "the Materials Project"}, {"formula": "Ag3AuF12", "space_group": "P-1", "share_of_atoms": 0.191, "formation_energy_eV_per_atom": -1.206, "structure_is_by_analogy": true}], "energy_above_that_mixture_meV_per_atom": 53}, "notes_on_the_results": {"notes": ["The strongest bonds, judged by their lengths, form chains, and the shortest contact between those is H–F at 2.22 Å. Between atoms other than H it is F–F at 2.67 Å.", "No moments survive from a start with parallel spins.", "The band gap is indirect, from the zone-boundary point k = (0.5, 0.5, 0) to the zone-boundary point k = (0.5, 0.5, −0.5). The least direct gap lies at the zone-boundary point k = (0.5, 0.5, −0.5). Here k is in the reciprocal axes of the conventional cell."]}, "run_times": {"relaxation_and_ground_state": ["The learned potential PET-MAD, first guess at the structure, which DFT may not use (12 atoms): 11 s on 4 vCPUs (AMD EPYC).", "Our DFT code, r²SCAN+rVV10 single point, 2 runs (12 atoms): 8 s (96 k-points) and 22 s (60 k-points, spin-polarised) on 4 vCPUs (Intel Xeon).", "Our DFT code, r²SCAN+rVV10 single point (12 atoms, 288 k-points): 6 s on 16 vCPUs (Intel Xeon).", "Our DFT code, r²SCAN+rVV10 relaxation, 2 runs (12 atoms): 10 s (288 k-points, 2 steps) and 12 s (128 k-points, 11 steps) on 16 vCPUs (Intel Xeon).", "Our DFT code, r²SCAN+rVV10 single point with band energies, 3 runs (12 atoms, 160 k-points): from 8 s (bands at 60 k-points) to 14 s (bands at 234 k-points) on 16 vCPUs (Intel Xeon), summing to 30 s.", "Our DFT code, r²SCAN+rVV10+SOC single point with band energies (12 atoms, 96 k-points, bands at 12 k-points): 17 s on 16 vCPUs (Intel Xeon).", "Together these used 23 vCPU-minutes."]}}